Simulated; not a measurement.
{"formula": "Fe5ZnGa2", "space_group": "I4/mmm", "property": "magnetocrystalline anisotropy and orbital moments", "method": {"name": "r²SCAN with spin–orbit coupling, in the projected form, by second variation, summed by tetrahedra, without the spins' canting", "program": "dft", "known_error": "On 20 ferromagnetic metals in our tests, given their measured structures and orders, it had the measured easy direction for 16 and the anisotropy constant within a factor of two for 10, but another order can reverse its sign. r²SCAN has no unique form for spins that can tilt. On 60 random magnets with small cells, in the DFT code but with smearing, older PAW data and coarser k-meshes, the spin–orbit part in its multicollinear form, which we trust less, differed from the projected form's by a median of 21%, and had the other sign for 6."}, "notes": ["The anisotropy is for 0 K, and includes the dipolar energy. We haven't tested the orbital moments against measurements.", "An element's sites are numbered as they come in the structure.", "The remaining notes are on the crystal's structure and ground state.", "r²SCAN puts the magnetic metals Cr, Fe and Co too low in energy beside many of their compounds, so one that has been made can seem unstable, most of all where that element is among its competing phases.", "r²SCAN can give a metal moments that are too large, or that the real one lacks, and can choose the wrong order."], "values": {"anisotropy_constant_MJ_per_m3": -0.17, "anisotropy_energy_meV_per_magnetic_atom": -0.021, "easy_plane_at_right_angles_to": "c", "direction_is_clear_of_the_k_point_error": true, "field_that_turns_it_out_of_the_plane_T": 0.28, "spin_magnetisation_T": 1.46, "orbital_moments_μB": {"spins along c": {"Fe1": 0.055, "Fe2": 0.054, "Zn": -0.001, "Ga": 0.0}, "spins along a": {"Fe1": 0.063, "Fe2": 0.062, "Zn": -0.002, "Ga": -0.002}}}, "structure": {"cell": {"a": 5.158, "c": 7.492}, "sites": [["Fe", "2a", 0, 0, 0], ["Fe", "8f", 0.25, 0.25, 0.25], ["Zn", "2b", 0, 0, 0.5], ["Ga", "4c", 0, 0.5, 0]], "relaxed_in": "r²SCAN", "starting_structure": "a calculated one from the Alexandria database"}, "ground_state": {"method": "r²SCAN", "program": "dft", "energy_above_hull_meV_per_atom": 23, "magnetic_order": "ferromagnetic"}, "notes_on_the_results": {"notes": ["Spin–orbit coupling is added to the collinear state by second variation. In r²SCAN the spin moments within atomic spheres are Fe1 2.68, Fe2 2.69, Zn −0.06, Ga −0.14 μB.", "The spins lie in the plane at right angles to c. Along c they cost 0.0205 meV per magnetic atom more, so K = −0.165 MJ/m³, to within about 0.020 from the k-points and how they are summed.", "In meV per magnetic atom, the energy along a less that along c is made of −0.0010 from spin–orbit coupling in second variation with smearing, +0.0032 from removing the smearing and −0.0226 from the dipolar fields between the atoms (without a sample's shape). Half the change in each element's spin–orbit energy is Fe +0.0028, Zn −0.0022, Ga −0.0030. That splits what two elements cause together equally between them, and would add up to the first part if second order were exact. Here the shares add up to −0.0024, which is far from it, so they are at best a rough guide to which element causes the anisotropy.", "Orbital moments are means over a site's atoms, projected on orthogonalised (Löwdin) atomic orbitals, in second variation, and positive where parallel to the atom's spin.", "As a magnet it has no easy axis, and so no magnetic hardness.", "The dipolar part is summed over the spin density of the run without spin–orbit coupling. It leaves out each atom's field on itself, taking an atom to be all the points that lie nearest to it. With touching spheres as the atoms, it would be −0.0221 meV per magnetic atom, in place of −0.0226.", "In its projected form, r²SCAN sees the spin density only along the direction that is being tested, so a tilt of the spins away from that direction has no exchange field. Symmetry lets the spins cant when they lie along some of these directions. The projected form leaves out the energy of that canting, which can exceed the whole anisotropy, and reverse its sign.", "By the DFT code's own check, second variation's spin–orbit part may be off even in sign, through terms of higher order in the coupling or too coarse a k-mesh.", "The finest k-mesh has 2,744 points. The directions' energies are summed on it by tetrahedra, which have no smearing but converge more slowly with the k-mesh. The density, the spin and orbital moments and the elements' shares have a Gaussian smearing of 0.1 eV. The PAW data and the cutoff, of 561 eV, are the defaults of the DFT code."]}, "run_times": {"this_property": ["r²SCAN single point (8 atoms, 7×7×7 k-mesh, spin-polarised): 12 s on 4 vCPUs (Intel Xeon).", "NumPy and SciPy, dipolar sum over the spin density: 3 s on 4 vCPUs (Intel Xeon).", "r²SCAN single point with force-theorem magnetic anisotropy, continued from the converged state (8 atoms, 7×7×7 k-mesh, 14×14×14 k-mesh for the non-self-consistent bands, spin-polarised): 1.9 min on 4 vCPUs (Intel Xeon).", "Together these used 8.5 vCPU-minutes."]}}